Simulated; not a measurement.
{"formula": "Zn5GaAl6", "space_group": "C2/m", "property": "orbital make-up of the electronic states", "method": {"name": "r²SCAN, with Löwdin's projections of the states", "program": "our DFT code", "known_error": "In our tests on 61 crystals, our DFT code and VASP agreed within 0.05 eV on a centre and 1 point on a share nine times in ten, but another choice of orbitals often changes a share by 10 to 60% of itself, and typically moves a centre by 0.1 eV, or by 0.3 for an early metal's d and 0.7 for a metal's p."}, "notes": ["Our DFT code projects the states on free atoms' orbitals, made orthogonal by Löwdin's method, and our own script averages over energy, so counts and shares are approximate.", "A shell's centre is the mean energy of the middle 80% of its filled states, over all its element's atoms, and its marks are the means around their 10% and 90% points. Its count includes its share of the bonds, so a formally empty shell has one too.", "In our tests against measurement (in arXiv:1505.05245 and arXiv:2007.11150), r²SCAN put the d states of Zn and Cd 1.6 to 3.2 eV too high.", "Energies are from the Fermi level, and states are counted down to −17 eV. A shell may have gaps between its marks, so its centre is a mean and needn't be a level. Weight in a distant band can pull a mark far out, and the centre too.", "Densities of states are of both spins, and are converged to about 5%, except beside narrow peaks and in dips. Those at the Fermi level are averaged over about 0.1 eV, so beside a steep edge they take in its tail."], "caution": "Some of these results are doubtful; see the notes after them.", "structure": {"cell": {"a": 4.9, "b": 8.483, "c": 9.062, "beta": 100.24}, "sites": [["Zn", "2a", 0, 0, 0], ["Zn", "4g", 0, 0.3341, 0], ["Zn", "4h", 0, 0.1665, 0.5], ["Ga", "2d", 0, 0.5, 0.5], ["Al", "4i", 0.248, 0, 0.7519], ["Al", "8j", 0.2484, 0.1678, 0.2482]], "relaxed_in": "r²SCAN", "starting_structure": "a calculated one from the Alexandria database"}, "values": {"filled_shells": {"Zn 3d": {"electrons_per_atom": 9.9, "centre_eV": -7.99, "lower_mark_eV": -8.4, "upper_mark_eV": -7.5}, "Ga 4s": {"electrons_per_atom": 1.3, "centre_eV": -6.17, "lower_mark_eV": -10.6, "upper_mark_eV": -1.3}, "Ga 4p": {"electrons_per_atom": 2.6, "centre_eV": -4.33, "lower_mark_eV": -8.9, "upper_mark_eV": -0.8}, "Al 3p": {"electrons_per_atom": 2.5, "centre_eV": -4.65, "lower_mark_eV": -9.1, "upper_mark_eV": -1.0}}, "states_at_the_fermi_level_per_eV_per_atom": 0.32, "mean_states_per_eV_per_atom_in_ranges_from_the_fermi_level": {"−1.5 to 0 eV": 0.3, "−0.3 to 0 eV": 0.3, "0 to 0.3 eV": 0.34, "0 to 1.5 eV": 0.34}, "shares_at_the_fermi_level_percent": {"Al 3p": 36, "Ga 4p": 9, "Ga 4s": 3, "Zn 3d": 2, "the rest": 50}, "states_at_the_fermi_level_per_eV_per_atom_of_its_element": {"Zn 3d": 0.013, "Ga 4s": 0.11, "Ga 4p": 0.36, "Al 3p": 0.24}}, "ground_state": {"method": "r²SCAN", "program": "our DFT code", "energy_above_hull_meV_per_atom": 43, "magnetic_order": "none"}, "notes_on_the_results": {"notes": ["Within 1.5 eV of the Fermi level the density of states, per eV and atom and averaged over about 0.1 eV, is highest (0.38) at the upper end of that range. Within 1.5 eV of the Fermi level it is lowest (0.28) at −0.95 eV.", "The rest of the states lies in shells that aren't named, such as most elements' outer s, or in no orbital, as between the atoms. At the Fermi level it is so large that the named shells are a poor description. Most metals' empty p shells aren't projected on, so their neighbours' counts and shares take in part of that weight."]}, "run_times": {"this_property": ["Our DFT code, r²SCAN single point with density of states (12 atoms, 324 k-points, 2,048-point k-mesh for the density of states): 41 s on 16 vCPUs (AMD EPYC)."]}}